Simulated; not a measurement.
{"formula": "BaLaMn2O6", "space_group": "P4/mmm", "property": "magnetic ordering temperature, exchange couplings and magnons", "method": {"name": "r²SCAN linear response, with a classical Monte Carlo", "program": "The DFT code and UppASD 6.0.2"}, "notes": ["The spins are turned slightly, with all the electrons free to relax, and the energy is mapped on E = −Σ J e·e over pairs of unit vectors, so a positive J favours parallel spins.", "The response leaves out the U with which the crystal was relaxed.", "The Curie–Weiss temperature is much rougher than an ordering temperature, and can have the wrong sign where couplings compete.", "A coupling's neighbours are the number of such pairs that an atom of its first site has, on average.", "The remaining notes are on the crystal's structure and ground state.", "r²SCAN+U can choose the wrong magnetic order, or give one to a crystal that really has none."], "caution": "Some of these results are doubtful; see the notes after them.", "values": {"curie_temperature_K": 337, "mean_field_temperature_K": 400, "curie_weiss_temperature_K": 400, "model_keeps_the_order": true, "magnon_bandwidth_meV": 96, "spin_wave_stiffness_meV_Å2": 353, "exchange_stiffness_pJ_per_m": 8.3, "mean_spins_with_what_they_induce_μB": {"Mn": 3.5}, "chief_couplings": [{"pair": "Mn–Mn", "distance_Å": 3.88, "neighbours": 1, "J_meV": 17.1}, {"pair": "Mn–Mn", "distance_Å": 3.91, "neighbours": 4, "J_meV": 11.9}, {"pair": "Mn–Mn", "distance_Å": 3.94, "neighbours": 1, "J_meV": -0.04}, {"pair": "Mn–Mn", "distance_Å": 5.51, "neighbours": 4, "J_meV": -0.7}, {"pair": "Mn–Mn", "distance_Å": 5.55, "neighbours": 4, "J_meV": 0.31}, {"pair": "Mn–Mn", "distance_Å": 7.82, "neighbours": 6, "J_meV": 5.5}, {"pair": "Mn–Mn", "distance_Å": 8.75, "neighbours": 4, "J_meV": 0.19}, {"pair": "Mn–Mn", "distance_Å": 8.75, "neighbours": 20, "J_meV": 0.09}, {"pair": "Mn–Mn", "distance_Å": 11.69, "neighbours": 1, "J_meV": 1.1}]}, "measured": ["Measured: Curie temperature 335 K (A-site-ordered double perovskite, approximate).", "Measured: Curie temperature 330 K (A-site ordered perovskite, tetragonal)."], "structure": {"cell": {"a": 3.914, "c": 7.815}, "sites": [["Ba", "1a", 0, 0, 0], ["La", "1b", 0, 0, 0.5], ["Mn", "2h", 0.5, 0.5, 0.252], ["O", "1c", 0.5, 0.5, 0], ["O", "1d", 0.5, 0.5, 0.5], ["O", "4i", 0, 0.5, 0.2691]], "relaxed_in": "r²SCAN+U (U = 1.7 eV on Mn)", "starting_structure": "a calculated one from the Materials Project"}, "ground_state": {"method": "r²SCAN+U", "program": "dft", "energy_above_hull_meV_per_atom": 0, "magnetic_order": "ferromagnetic"}, "notes_on_the_results": {"notes": ["An oxide or a halide without a gap is often a false metal, whose couplings can be far from the real crystal's.", "In this calculation it is a metal.", "All of one atom's couplings add up to: Mn +103 meV. The model fades them out between 12 and 24 Å, and each sum is of the faded ones, though the chief couplings are given whole.", "In the model this order is stable against every small turn, so no spiral, canting or other order lies lower.", "The magnons are from linear spin-wave theory without anisotropy. The higher magnons would be broadened by the electrons' spin flips.", "The response is on a k-mesh of 1,183 points, with a smearing of 0.1 eV.", "A metal's distant couplings converge slowly. In our test on 142 metals of up to 16 atoms, by the force theorem, a k-mesh 1.5 times as fine, with the couplings faded out by 36 Å, changed the mean-field temperature by a median 1%. It changed those stiffnesses and magnon speeds that we would give as values by a median 3%, and one in ten by over 14%, and it reversed the order's stability against small turns in 9 of the metals.", "The remaining notes are on the crystal's structure and ground state.", "The Mn ions lie on a symmetry axis and, by a rough count from the net moment, may have their d level partly filled, and no run started from a Jahn–Teller distortion that alternates from ion to ion. So r²SCAN+U could have missed a gap that needs such a distortion, or an order of the orbitals or charges.", "The crystal comes out as a metal with its U, which suits insulators: a U favours moments, and an order of charges or orbitals that would open a gap can be missed."]}, "run_times": {"this_property": ["r²SCAN single point (10 atoms, 128 k-points, spin-polarised, light settings): 8 s on 4 vCPUs (AMD EPYC).", "r²SCAN single point with exchange couplings (10 atoms, 1,183 k-points, spin-polarised): 13 min on 4 vCPUs (Intel Xeon).", "UppASD, classical Heisenberg Monte Carlo temperature scan with the model's ground state and spin waves (2 spins and 948 couplings per cell, supercells of some thousands of spins): 3.8 min on 2 vCPUs (AMD EPYC).", "Together these used 60 vCPU-minutes."]}}